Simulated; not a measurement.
{"formula": "Ba6Co11Ga2O26", "space_group": "P-3m1", "property": "relaxed structure and formation energy", "method": {"name": "r²SCAN+U (U = 2.3 eV on Co)", "program": "dft", "known_error": "On oxides and halides with a U in our tests, it missed measured formation enthalpies by 0.03 eV per atom and volumes by 1% on average. Its competing phases and elements may have used any of our builds. Put on one zero, their energies agreed within 0.13 meV per atom in nine of ten, but about one magnetic run in fifty ended in another state."}, "notes": ["A learned potential took the relaxation's first steps, and DFT finished it. No distortion of lower symmetry was looked for, except any that an order of spins or orbitals brings, so the crystal may be unstable against one.", "The hull is built from a list of measured and predicted phases of these elements, in the same method. Most of those were relaxed by a learned potential and then loosely by DFT, which in a few left the potential's cell as it was.", "The energies of the metals with a U, and of O₂, F₂ and Cl₂, each have a shift that is fitted to measured formation enthalpies.", "A label such as Ba1 counts that element's sites, in the structure's order.", "The formation energy is relative to bcc Ba, Co's fitted energy, α-Ga and O₂'s fitted energy.", "Our list of phases has no other structure of this formula, so none was compared.", "In our tests on oxides, the gap in r²SCAN with a U missed measured ones by 0.5 eV on average, and was about as often too wide as too narrow.", "r²SCAN+U can choose the wrong magnetic order, or give one to a crystal that really has none."], "caution": "Some of these results are doubtful; see the notes after them.", "values": {"formation_energy_eV_per_atom": -1.85, "energy_above_hull_meV_per_atom": 18, "band_gap_eV": 0.96, "gap_is_direct": false, "least_direct_gap_eV": 1.05, "density_g_per_cm3": 6.38, "volume_Å3_per_atom": 11.73, "magnetic_order": "ferrimagnetic", "kind_of_order_is_decided_in_this_method": false, "net_moment_μB_per_formula_unit": 7.0, "dimensions_of_bonding": 3, "is_polar": false, "nearest_neighbours_Å": {"Ga–O": 1.85, "Co–O": 1.88, "Ba–O": 2.68}, "neighbours": {"Ba1 and Ba3": "12 O at 2.78 to 3.14 Å [BaO₁₂ anticuboctahedron]", "Ba2": "12 O (3 at 2.68, 6 at 2.86 and 3 at 3.28 Å) [BaO₁₂ cuboctahedron]", "Co1": "6 O at 2.07 Å [CoO₆ octahedron, angles 84 to 96°]", "Co2, Co3 and Co6": "6 O at 1.89 to 1.93 Å [CoO₆ octahedron, angles 83 to 97°]", "Co4": "6 O (3 at 1.88 and 3 at 2.25 Å) [CoO₆ octahedron, uneven bonds, angles 73 to 102°]", "Co5": "6 O at 1.94 Å [CoO₆ octahedron, angles 84 to 94°]", "Ga": "4 O (3 at 1.85 and 1 at 1.86 Å) [GaO₄ tetrahedron]", "O1": "1 Ga at 1.86 Å and 3 Co at 1.91 Å", "O2": "2 Co at 1.89 and 1.91 Å (80° apart) and 4 Ba (1 at 2.68, 2 at 2.85 and 1 at 2.89 Å)", "O3": "2 Co at 1.88 and 1.93 Å (171° apart) and 4 Ba (1 at 2.78, 2 at 2.86 and 1 at 3.04 Å)", "O4": "4 Co (2 at 1.91, 1 at 1.94 and 1 at 2.07 Å) and 1 Ba at 3.14 Å", "O5": "1 Ga at 1.85 Å, 2 Co at 1.94 and 2.25 Å and 3 Ba (2 at 2.84 and 1 at 3.28 Å)"}, "shortest_distances_of_other_pairs_Å": {"Co–Co": 2.44, "Co–Ga": 3.28, "Ba–Co": 3.35, "Ba–Ga": 3.38, "Ba–Ba": 3.85}, "lowest_mixture_of_other_formulas": [{"formula": "Co3O4", "space_group": "Fd-3m", "share_of_atoms": 0.358, "formation_energy_eV_per_atom": -1.309, "structure_is_from": "the Materials Project"}, {"formula": "Ba8Co7O21", "space_group": "Cc", "share_of_atoms": 0.32, "formation_energy_eV_per_atom": -2.042, "structure_is_from": "the Materials Project"}, {"formula": "Ba3Ga4O9", "space_group": "P-1", "share_of_atoms": 0.178, "formation_energy_eV_per_atom": -2.611, "structure_is_from": "the Materials Project"}, {"formula": "BaCoO3", "space_group": "P6_3/mmc", "share_of_atoms": 0.144, "formation_energy_eV_per_atom": -1.956, "structure_is_from": "the Materials Project"}], "energy_above_that_mixture_meV_per_atom": 18}, "measured": ["Measured: volume 11.58 Å³/atom (diffraction)."], "structure": {"cell": {"a": 5.673, "c": 18.948}, "sites": [["Ba", "2c", 0, 0, 0.1933], ["Ba", "2d", "1/3", "2/3", 0.331], ["Ba", "2d", "1/3", "2/3", 0.5533], ["Co", "1a", 0, 0, 0], ["Co", "1b", 0, 0, 0.5], ["Co", "2c", 0, 0, 0.3714], ["Co", "2d", "1/3", "2/3", 0.7302], ["Co", "2d", "1/3", "2/3", 0.878], ["Co", "3e", 0.5, 0, 0], ["Ga", "2d", "1/3", "2/3", 0.15], ["O", "2d", "1/3", "2/3", 0.0518], ["O", "6i", 0.1478, 0.8522, 0.4349], ["O", "6i", 0.1617, 0.8383, 0.6866], ["O", "6i", 0.1807, 0.8193, 0.9433], ["O", "6i", 0.4903, 0.5097, 0.8163]], "relaxed_in": "r²SCAN+U (U = 2.3 eV on Co)", "before_relaxation": {"source": "a calculated one from the Alexandria database", "space_group": "P-3m1", "cell": {"a": 5.726, "c": 19.17}, "sites": [["Ba", "2c", 0, 0, 0.1934], ["Ba", "2d", "1/3", "2/3", 0.331], ["Ba", "2d", "1/3", "2/3", 0.5539], ["Co", "1a", 0, 0, 0], ["Co", "1b", 0, 0, 0.5], ["Co", "2c", 0, 0, 0.372], ["Co", "2d", "1/3", "2/3", 0.7296], ["Co", "2d", "1/3", "2/3", 0.8784], ["Co", "3e", 0.5, 0, 0], ["Ga", "2d", "1/3", "2/3", 0.1492], ["O", "2d", "1/3", "2/3", 0.0512], ["O", "6i", 0.1479, 0.8521, 0.4352], ["O", "6i", 0.162, 0.838, 0.6866], ["O", "6i", 0.1807, 0.8193, 0.9434], ["O", "6i", 0.4899, 0.5101, 0.8166]]}}, "notes_on_the_results": {"notes": ["Through its 12 O, Ba1 shares faces with 3 Ba and 8 Co, edges with 3 Ga, and corners with 9 Ba and 6 Co. Through its 12 O, Ba2 shares faces with 7 Ba, 6 Co and 1 Ga, and corners with 6 Ba and 6 Co. Through its 12 O, Ba3 shares faces with 7 Ba and 7 Co, and corners with 9 Ba and 3 Co. Through its 6 O, each Co shares faces with 0 to 7 Ba and 0 to 2 Co, edges with 0 to 8 Co, and corners with 0 to 6 Ba, 0 to 6 Co (Co–O–Co 171 to 172°) and 0 to 3 Ga. Through its 4 O, Ga shares a face with 1 Ba, edges with 3 Ba, and corners with 9 Co.", "The relaxed crystal is itself among the listed phases, one from the Materials Project, and the Materials Project or the COD lists a sample in its space group.", "The magnetic order is undecided, since the lowest states are too close to rank with confidence.", "Occupations of the d shells' natural orbitals, out of 1 for each spin, with U = 2.3 eV on Co: Co1, majority 1.00 × 3, 0.98 × 2 and minority 0.99 × 2, 0.12 × 2, 0.05; Co2, majority 1.00, 0.98 × 2, 0.35 × 2 and minority 0.99 × 2, 0.94, 0.37 × 2; Co3, majority 1.00 × 3, 0.60 × 2 and minority 0.98 × 2, 0.36 × 2, 0.21; Co4, majority 1.00 × 3, 0.98 × 2 and minority 0.99, 0.33 × 2, 0.19 × 2. Other sites are left out.", "The electrons with a U may settle in several states, and this is the lowest that a search found in this cell. The orbitals with a U have less symmetry than the starting structure, and the atoms were free to follow.", "The band gap is indirect, from a point near k = (0.2, 0, 0) to a point near k = (0.33, 0.31, 0.11). Both edges of the gap belong to the minority spin. The least direct gap within one spin lies at a point near k = (0.24, 0, 0.22). Here k is in the reciprocal axes of the conventional cell."]}, "run_times": {"relaxation_and_ground_state": ["The learned potential PET-OMat, first guess at the structure, which DFT may not use (45 atoms): 13 s on 4 vCPUs (AMD EPYC).", "r²SCAN+U single point, 41 runs: from 10 s (45 atoms, 50 k-points, light settings) to 26 min (45 atoms, 75 k-points, spin-polarised, light settings) on 16 vCPUs, summing to 1.9 h.", "r²SCAN+U search for the lowest filling of the orbitals (45 atoms, 9 k-points, spin-polarised, light settings): 21 min on 16 vCPUs (AMD EPYC).", "r²SCAN+U search for the lowest filling of the orbitals (45 atoms, 9 k-points, spin-polarised, light settings): 17 min on 4 vCPUs (Intel Xeon).", "r²SCAN+U single point, with its SCF unconverged, 5 runs (45 atoms, spin-polarised): from 2.7 min to 14 min (both of those: 32 k-points) on 16 vCPUs, summing to 46 min.", "r²SCAN+U single point, 5 runs (45 atoms, spin-polarised): from 12 min (32 k-points) to 44 min (75 k-points, light settings) on 32 vCPUs, summing to 2.1 h.", "r²SCAN+U single point, 3 runs (45 atoms, spin-polarised): from 59 s (16 k-points, light settings) to 20 min (36 k-points) on 16 vCPUs, summing to 34 min.", "r²SCAN+U relaxation, 10 runs: from 23 s (45 atoms, 50 k-points, 9 steps) to 24 min (45 atoms, 98 k-points, spin-polarised, 15 steps) on 16 vCPUs, summing to 37 min.", "r²SCAN+U search for the lowest filling of the orbitals, with its SCF unconverged (45 atoms, 9 k-points, spin-polarised, light settings): 85 min on 4 vCPUs (Intel Xeon).", "r²SCAN+U relaxation, unconverged (45 atoms, 36 k-points, spin-polarised, 32 steps): 49 min on 16 vCPUs (Intel Xeon).", "r²SCAN+U relaxation, with its SCF unconverged, 2 runs (45 atoms, 216 k-points, spin-polarised): 66 to 77 min each on 32 vCPUs (Intel Xeon).", "r²SCAN+U relaxation, out of memory (45 atoms, 216 k-points, spin-polarised): 18 s on 32 vCPUs (Intel Xeon).", "r²SCAN+U single point with band energies, 2 runs (45 atoms, 98 k-points, spin-polarised): 62 s (bands at 45 k-points) and 1.9 min (bands at 66 k-points) on 16 vCPUs.", "Together these used 231 vCPU-hours."]}}